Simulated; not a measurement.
{"formula": "TaOF3", "space_group": "P4_2/mnm", "property": "band gap", "method": {"name": "HSE06, without phonons or spin–orbit coupling, but for the values that name the coupling", "program": "dft"}, "notes": ["HSE06's band edges were sought on its k-mesh, at points where the ground state's bands lie at or near their edges, and where its own levels pointed to a narrower gap. So a place that symmetry doesn't fix is usually taken from those bands, and is only rough.", "The change that spin–orbit coupling makes to the gap is from HSE06 made self-consistent with it.", "Coordinates of k are in the reciprocal axes of the conventional cell."], "caution": "The crystal's structure or ground state is in some doubt; see the notes after the results.", "structure": {"cell": {"a": 8.335, "c": 3.795}, "sites": [["Ta", "4f", 0.1456, 0.1456, 0], ["O", "4g", 0.374, 0.626, 0], ["F", "4g", 0.1035, 0.8965, 0], ["F", "8i", 0.1242, 0.3653, 0]], "relaxed_in": "r²SCAN+rVV10", "starting_structure": "a calculated one from the Open Quantum Materials Database"}, "values": {"band_gap_eV": 5.67, "gap_type": "indirect", "valence_top_at": "near k = (0.46, 0.46, 0.12)", "conduction_bottom_at": "Γ", "least_direct_gap_eV": 5.82, "least_direct_gap_at": "Γ", "band_gap_with_spin_orbit_eV": 5.65, "least_direct_gap_with_spin_orbit_eV": 5.8}, "ground_state": {"method": "r²SCAN+rVV10", "program": "dft", "energy_above_hull_meV_per_atom": 72, "band_gap_eV": 4.56, "band_gap_with_spin_orbit_eV": 4.53, "magnetic_order": "none"}, "notes_on_the_results": {"notes": ["The remaining notes are on the crystal's structure and ground state.", "The crystal lies 72 meV per atom above another structure of this formula, one from OQMD in space group Cmcm."], "on_the_method": {"known_error": "In our tests on 35 oxides of early transition metals to which it gave over 4 eV, HSE06's gap was always wider than the measured one, mostly an edge of absorption, by 1.0 eV on average."}}, "run_times": {"this_property": ["HSE06 single point with band energies, 2 runs (20 atoms): 10 s (12 k-points, bands at 1 k-point) and 21 s (45 k-points, bands at 6 k-points) on 16 vCPUs (AMD EPYC).", "HSE06+SOC single point with band energies (20 atoms, 12 k-points, bands at 1 k-point): 43 s on 16 vCPUs (AMD EPYC).", "Together these used 20 vCPU-minutes."]}}